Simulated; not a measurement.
{"formula": "Pd8Bi2P", "space_group": "Immm", "property": "orbital make-up of the electronic states", "method": {"name": "r²SCAN, with Löwdin's projections of the states", "program": "our DFT code", "known_error": "In our tests on 61 crystals, our DFT code and VASP agreed within 0.05 eV on a centre and 1 point on a share nine times in ten, but another choice of orbitals often changes a share by 10 to 60% of itself, and typically moves a centre by 0.1 eV, or by 0.3 for an early metal's d and 0.7 for a metal's p."}, "notes": ["Our DFT code projects the states on free atoms' orbitals, made orthogonal by Löwdin's method, and our own script averages over energy, so counts and shares are approximate.", "A shell's centre is the mean energy of the middle 80% of its filled states, over all its element's atoms, and its marks are the means around their 10% and 90% points. Its count includes its share of the bonds, so a formally empty shell has one too.", "Energies are from the Fermi level, and states are counted down to −12 eV, or −17 for Bi 6s, Bi 6p and P 3p. A shell may have gaps between its marks, so its centre is a mean and needn't be a level. Weight in a distant band can pull a mark far out, and the centre too.", "Densities of states are of both spins, and are converged to about 5%, except beside narrow peaks and in dips. Those at the Fermi level are averaged over about 0.1 eV, so beside a steep edge they take in its tail.", "The rest of the states lies in shells that aren't named, such as most elements' outer s, or in no orbital, as between the atoms. Most metals' empty p shells aren't projected on, so their neighbours' counts and shares take in part of that weight.", "These states are calculated without spin–orbit coupling, which would split Bi 6p."], "values": {"filled_shells": {"Pd 4d": {"electrons_per_atom": 9.3, "centre_eV": -2.94, "lower_mark_eV": -5.0, "upper_mark_eV": -1.3}, "Bi 6s": {"electrons_per_atom": 1.7, "centre_eV": -11.5, "lower_mark_eV": -12.4, "upper_mark_eV": -4.1}, "Bi 6p": {"electrons_per_atom": 3.2, "centre_eV": -4.14, "lower_mark_eV": -6.0, "upper_mark_eV": -0.7}, "P 3p": {"electrons_per_atom": 3.4, "centre_eV": -5.35, "lower_mark_eV": -6.7, "upper_mark_eV": -1.1}}, "states_at_the_fermi_level_per_eV_per_atom": 0.37, "mean_states_per_eV_per_atom_in_ranges_from_the_fermi_level": {"−1.5 to 0 eV": 0.78, "−0.3 to 0 eV": 0.41, "0 to 0.3 eV": 0.41, "0 to 1.5 eV": 0.36}, "shares_at_the_fermi_level_percent": {"Pd 4d": 51, "Bi 6p": 22, "P 3p": 7, "Bi 6s": 5, "the rest": 16}, "states_at_the_fermi_level_per_eV_per_atom_of_its_element": {"Pd 4d": 0.26, "Bi 6s": 0.1, "Bi 6p": 0.45, "P 3p": 0.27}}, "structure": {"cell": {"a": 4.589, "b": 5.853, "c": 13.841}, "sites": [["Pd", "4g", 0, 0.2308, 0], ["Pd", "4i", 0, 0, 0.1957], ["Pd", "8l", 0, 0.2466, 0.3768], ["Bi", "4j", 0.5, 0, 0.3215], ["P", "2b", 0, 0.5, 0.5]], "relaxed_in": "r²SCAN", "starting_structure": "a calculated one from the Alexandria database"}, "ground_state": {"method": "r²SCAN", "program": "our DFT code", "energy_above_hull_meV_per_atom": 43, "magnetic_order": "none"}, "notes_on_the_results": {"notes": ["Within 1.5 eV of the Fermi level the density of states, per eV and atom and averaged over about 0.1 eV, is highest (1.74) at −1.40 eV. Within 1.5 eV of the Fermi level it is lowest (0.31) at +1.05 eV."]}, "run_times": {"this_property": ["Our DFT code, r²SCAN single point with density of states (11 atoms, 8×8×8 k-mesh, 15×15×15 k-mesh for the density of states): 44 s on 16 vCPUs (AMD EPYC)."]}}